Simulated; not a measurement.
{"formula": "CaCuF5", "space_group": "C2/c", "property": "electric field gradients and quadrupole couplings", "method": {"name": "r²SCAN", "program": "dft", "known_error": "In our tests on 74 crystals, none a known magnet or with a U, 83 quadrupole couplings lay typically 10% from the measured ones, but small ones can be far off, and in four salts with nearly degenerate d orbitals Fe's Mössbauer splittings were mostly 1.6 to 3 times too large."}, "notes": ["The gradients are for atoms at rest. Vzz is the tensor's principal value of largest size. A coupling is the size of eQVzz/h, for the isotope's tabulated quadrupole moment Q (Stone, IAEA, INDC(NDS)-0833, 2021). A site's number counts its element's sites in the structure's order.", "The gradients are those of the magnetic state, whose order, uneven filling of the orbitals or slight distortion can give a site a gradient or an asymmetry that the structure's symmetry forbids. Where it makes a site's atoms differ, the largest is given. An NQR line leaves out the hyperfine field of that order, which would split it.", "The remaining notes are on the crystal's structure and ground state.", "r²SCAN can choose the wrong magnetic order, or give one to a crystal that really has none."], "caution": "Some of these results are doubtful; see the notes after them.", "structure": {"cell": {"a": 8.902, "b": 6.374, "c": 7.491, "beta": 114.99}, "sites": [["Ca", "4e", 0, 0.454, 0.25], ["Cu", "4a", 0, 0, 0], ["F", "4e", 0, 0.0663, 0.25], ["F", "8f", 0.0132, 0.293, 0.9747], ["F", "8f", 0.2278, 0.0221, 0.6173]], "relaxed_in": "r²SCAN", "starting_structure": "a calculated one from the Materials Project"}, "values": {"sites": {"Ca": {"Vzz_1e21_V_per_m2": 1.83, "asymmetry": 0.9, "isotope": "43Ca", "quadrupole_coupling_size_MHz": 1.81, "highest_NQR_line_MHz": 0.353}, "Cu": {"Vzz_1e21_V_per_m2": 6.96, "asymmetry": 0.9, "Vzz_axis": "towards a neighbouring F", "isotope": "63Cu", "quadrupole_coupling_size_MHz": 37.0, "highest_NQR_line_MHz": 20.8}, "F1": {"Vzz_1e21_V_per_m2": 19.1, "asymmetry": 0.34}, "F2": {"Vzz_1e21_V_per_m2": 12.5, "asymmetry": 0.38}, "F3": {"Vzz_1e21_V_per_m2": 15.4, "asymmetry": 0.04}}}, "ground_state": {"method": "r²SCAN", "program": "dft", "energy_above_hull_meV_per_atom": 9, "magnetic_order": "antiferromagnetic"}, "notes_on_the_results": {"notes": ["By Löwdin's projections, Cu's d orbitals hold 8.75 electrons, and dxy + dx²−y² − (dxz + dyz)/2 − dz² is +0.04, with z along the axis of Vzz. These counts move charge from anions to cations, so they compare only between sites with like neighbours, and to about 0.03 electron. A positive imbalance makes Vzz more positive, but uneven p orbitals, which aren't counted, often outweigh it.", "Where the asymmetry is near 1, Vzz's sign and axis say little.", "The remaining notes are on the crystal's structure and ground state.", "Without a U, the gap in r²SCAN of a compound with moments on an open d shell can be several times too narrow."]}, "run_times": {"this_property": ["r²SCAN single point with electric field gradients (28 atoms, 120 k-points, spin-polarised): 52 s on 16 vCPUs (AMD EPYC).", "r²SCAN single point (28 atoms, 120 k-points, spin-polarised): 56 s on 16 vCPUs (AMD EPYC).", "Together these used 29 vCPU-minutes."]}}